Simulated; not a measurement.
{"formula": "CdAlBr4", "space_group": "P-1", "property": "spin–orbit splittings at the band edges", "method": {"name": "r²SCAN with spin–orbit coupling", "program": "dft", "known_error": "In our tests on 11 semiconductors with no atom heavier than tellurium, r²SCAN's split-off energies were typically 5% under the measured ones (in Carrier and Wei, arXiv:cond-mat/0403409), while its gaps are usually too narrow, and its spin splittings have had only one test against measurement (Sakano et al., arXiv:1205.3005)."}, "notes": ["The bands, and so the gap, were made self-consistent with spin–orbit coupling, with no atom moved.", "The crystal has an inversion, which with time reversal keeps every level twofold, so no band's spins are split.", "Coordinates of k are in the reciprocal axes of the conventional cell.", "The remaining notes are on the crystal's structure and ground state.", "The gap of a halide in r²SCAN+rVV10 is typically 25 to 35% too narrow, by our tests."], "structure": {"cell": {"a": 6.728, "b": 6.724, "c": 9.755, "alpha": 76.49, "beta": 83.1, "gamma": 59.82}, "sites": [["Cd", "2i", 0.0052, 0.451, 0.1383], ["Al", "2i", 0.3336, 0.7527, 0.2368], ["Br", "2i", 0.0183, 0.7077, 0.3263], ["Br", "2i", 0.3187, 0.05, 0.329], ["Br", "2i", 0.3333, 0.8358, 0.9977], ["Br", "2i", 0.3365, 0.5948, 0.6758]], "relaxed_in": "r²SCAN+rVV10", "starting_structure": "a guess, made by putting other elements into another crystal's structure, and relaxing or resizing it with learned potentials"}, "values": {"r²SCAN_gap_without_the_coupling_eV": 3.07, "r²SCAN_gap_with_the_coupling_eV": 3.06, "valence_top_at": "near k = (0.42, 0.46, −0.08)", "conduction_bottom_at": "zone-boundary point k = (0, 0, 0.5)", "valence_spin_splitting_meV": 0, "valence_spin_splitting_coefficient_α_eV_Å": 0, "conduction_spin_splitting_meV": 0, "conduction_spin_splitting_coefficient_α_eV_Å": 0}, "ground_state": {"method": "r²SCAN+rVV10", "program": "dft", "energy_above_hull_meV_per_atom": 0, "magnetic_order": "none"}, "notes_on_the_results": {"notes": ["Without the coupling, neither edge is a threefold level that lies clear of the other bands, so no split-off energy is given."]}, "run_times": {"this_property": ["r²SCAN single point (12 atoms, 24 k-points): 10 s on 4 vCPUs (Intel Xeon).", "r²SCAN single point (12 atoms, 120 k-points): 10 s on 16 vCPUs (Intel Xeon).", "r²SCAN single point with band energies, 2 runs (12 atoms, 24 k-points): 8 s (bands at 37 k-points) and 11 s (bands at 104 k-points) on 16 vCPUs (Intel Xeon).", "r²SCAN+SOC single point with band energies (12 atoms, 24 k-points, with a search for the band edges over many further k-points): 20 s on 16 vCPUs (Intel Xeon).", "Together these used 14 vCPU-minutes."]}}